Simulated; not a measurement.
{"formula": "CaRu2B2", "space_group": "I4/mmm", "property": "plasma frequency and Fermi velocity", "method": {"name": "r²SCAN", "program": "The DFT code and BoltzTraP2 26.3.1", "known_error": "In our tests on 28 metals, its plasma frequencies missed the measured ones by 13% in the median and were mostly too high, most of all in the magnets Fe and FeSn, at 1.7 and 2.6 times the measured."}, "notes": ["BoltzTraP2 interpolated the bands from 264 irreducible k-points. The sums over the Fermi surface are at 300 K, without spin–orbit coupling. The plasma frequency is Drude's, unscreened. All electrons are taken to have one mean free path λ, which isn't calculated. Correlations that make electrons heavier are left out."], "values": {"plasma_frequency_eV": 2.64, "rms_fermi_velocity_1e5_m_per_s": 3.43, "resistivity_times_mean_free_path_1e-16_ohm_m2": 26.0, "lowest_plasma_frequency_eV": 1.39, "highest_plasma_frequency_eV": 3.09, "resistivity_times_mean_free_path_along_best_axis_1e-16_ohm_m2": 19.9, "resistivity_times_mean_free_path_along_worst_axis_1e-16_ohm_m2": 67.2}, "structure": {"cell": {"a": 3.98, "c": 9.786}, "sites": [["Ca", "2a", 0, 0, 0], ["Ru", "4d", 0, 0.5, 0.25], ["B", "4e", 0, 0, 0.3126]], "relaxed_in": "r²SCAN", "starting_structure": "a calculated one, made by putting other elements into a structure from the Materials Project or the Crystallography Open Database and relaxing it with the learned potential PET-OMat"}, "ground_state": {"method": "r²SCAN", "program": "dft", "energy_above_hull_meV_per_atom": 0, "magnetic_order": "none"}, "notes_on_the_results": {"notes": ["The plasma frequency is 3.09 eV in the ab plane and 1.39 along c, with a root mean square of 2.64. On their own k-mesh, these sums have 0.35 states per eV and atom at the Fermi level.", "The resistivity times λ is 19.9 × 10⁻¹⁶ Ω m² in the ab plane and 67.2 along c, with a harmonic mean of 26.0."]}, "run_times": {"this_property": ["r²SCAN single point with band energies, 3 runs (5 atoms, 576 k-points): from 8 s (bands at 100 k-points) to 14 s (bands at 320 k-points) on 4 vCPUs (AMD EPYC), summing to 33 s.", "BoltzTraP2, band interpolation and Boltzmann transport, 2 runs (5 atoms, 3 bands): 3 s (100 irreducible k-points) and 4 s (264 irreducible k-points) on 4 vCPUs (AMD EPYC).", "Together these used 2.7 vCPU-minutes."]}}